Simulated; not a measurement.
{"formula": "Fr2MnCl5", "space_group": "I4mm", "property": "relaxed structure and formation energy", "method": {"name": "r²SCAN+U+rVV10 (U = 1.7 eV on Mn)", "program": "dft", "known_error": "On oxides and halides with a U in our tests, it missed measured formation enthalpies by 0.03 eV per atom and volumes by 2% on average."}, "notes": ["DFT took every step of the relaxation. No distortion of lower symmetry was looked for, except any that an order of spins or orbitals brings, so the crystal may be unstable against one.", "The values with spin–orbit coupling rest on a further run, with no atom moved and the spins started along c. All the others leave it out.", "The hull is built from a list of measured and predicted phases of these elements, in the same method. Most of those were relaxed by a learned potential and then loosely by DFT, which in a few left the potential's cell as it was.", "The energies of the metals with a U, and of O₂, F₂ and Cl₂, each have a shift that is fitted to measured formation enthalpies.", "A label such as Cl1 counts that element's sites, in the structure's order.", "The formation energy is relative to bcc Fr (a calculated form, as the solid has never been made), Mn's fitted energy and Cl₂'s fitted energy.", "Our list of phases has no other structure of this formula, so none was compared.", "Nearly all the compounds of Fr from which the hull is built are copies of like elements' compounds, so a missing competing phase is likelier than usual.", "Francium has no stable isotope, so this crystal is radioactive.", "In our tests on five chlorides and bromides, the gap in r²SCAN with a U was up to 1.5 eV too narrow.", "r²SCAN+U+rVV10 can choose the wrong magnetic order, or give one to a crystal that really has none."], "caution": "Some of these results are doubtful; see the notes after them.", "structure": {"cell": {"a": 7.339, "c": 10.154}, "sites": [["Fr", "4b", 0, 0.5, 0], ["Mn", "2a", 0, 0, 0.2179], ["Cl", "2a", 0, 0, 0.9833], ["Cl", "8c", 0.2192, 0.2192, 0.2539]], "relaxed_in": "r²SCAN+U+rVV10 (U = 1.7 eV on Mn)", "before_relaxation": {"source": "a guess, made by putting other elements into another crystal's structure, with its cell estimated from like compounds, by learned potentials and a fit to DFT's volumes", "space_group": "I4mm", "cell": {"a": 7.523, "c": 10.079}, "sites": [["Fr", "4b", 0, 0.5, 0], ["Mn", "2a", 0, 0, 0.2177], ["Cl", "2a", 0, 0, 0.9795], ["Cl", "8c", 0.216, 0.216, 0.254]]}}, "values": {"formation_energy_eV_per_atom": -1.803, "energy_above_hull_meV_per_atom": 23, "band_gap_eV": 0.95, "gap_is_direct": false, "least_direct_gap_eV": 1.22, "density_g_per_cm3": 4.12, "volume_Å3_per_atom": 34.18, "magnetic_order": "ferromagnetic", "kind_of_order_is_decided_in_this_method": true, "net_moment_μB_per_formula_unit": 4.0, "formation_energy_with_spin_orbit_eV_per_atom": -1.803, "band_gap_with_spin_orbit_eV": 0.94, "dimensions_of_bonding": 3, "is_polar": true, "nearest_neighbours_Å": {"Mn–Cl": 2.3, "Fr–Cl": 3.62}, "neighbours": {"Fr": "10 Cl (4 at 3.62 and 6 at 3.67 Å)", "Mn": "5 Cl (4 at 2.30 and 1 at 2.38 Å) [MnCl₅ square pyramid]", "Cl1": "1 Mn at 2.38 Å and 4 Fr at 3.67 Å", "Cl2": "1 Mn at 2.30 Å and 4 Fr (2 at 3.62 and 2 at 3.67 Å)"}, "lowest_mixture_of_other_formulas": [{"formula": "Fr2MnCl6", "space_group": "Fm-3m", "share_of_atoms": 0.562, "formation_energy_eV_per_atom": -1.669, "structure_is_by_analogy": true}, {"formula": "FrMnCl3", "space_group": "R-3m", "share_of_atoms": 0.312, "formation_energy_eV_per_atom": -1.957, "structure_is_by_analogy": true}, {"formula": "FrCl", "space_group": "Pm-3m", "share_of_atoms": 0.125, "formation_energy_eV_per_atom": -2.21, "structure_is_by_analogy": true}], "energy_above_that_mixture_meV_per_atom": 23}, "notes_on_the_results": {"notes": ["The relaxed crystal is itself among the listed phases, one built by analogy with a form of Cs₂MnCl₅.", "Occupations of the d shells' natural orbitals, out of 1 for each spin, with U = 1.7 eV on Mn: Mn, majority 1.00 × 3, 0.99, 0.61 and minority 0.25, 0.14, 0.07 × 3.", "The electrons with a U may settle in several states, and this is the lowest that a search found in this cell.", "The band gap is indirect, from Γ to the zone-boundary point k = (0.5, 0.5, 0.5). Both edges of the gap belong to the majority spin. The least direct gap within one spin lies at a point near k = (0.18, 0.18, 0). Here k is in the reciprocal axes of the conventional cell."]}, "run_times": {"relaxation_and_ground_state": ["r²SCAN+U+rVV10 single point, 10 runs (spin-polarised): from 28 s (8 atoms, 75 k-points, light settings) to 3.0 min (8 atoms, 144 k-points) on 4 vCPUs, summing to 10 min.", "r²SCAN+U+rVV10 single point, 5 runs (spin-polarised): from 23 s (16 atoms, 32 k-points, light settings) to 88 s (32 atoms, 36 k-points) on 16 vCPUs, summing to 3.7 min.", "r²SCAN+U+rVV10 search for the lowest filling of the orbitals, 2 runs (8 atoms, 2×2×2 k-mesh, spin-polarised, light settings): 12 to 38 s each on 4 vCPUs.", "r²SCAN+U+rVV10 relaxation (8 atoms, 75 k-points, spin-polarised, 11 steps): 2.1 min on 16 vCPUs (Intel Xeon).", "r²SCAN+U+rVV10 single point with band energies, 2 runs (8 atoms, 144 k-points, spin-polarised): 40 s (bands at 30 k-points) and 44 s (bands at 61 k-points) on 16 vCPUs (Intel Xeon).", "r²SCAN+U+rVV10 single point with band energies (8 atoms, 75 k-points, bands at 14 k-points, spin-polarised): 54 s on 4 vCPUs (AMD EPYC).", "r²SCAN+U+rVV10+SOC single point with band energies (8 atoms, 75 k-points, bands at 14 k-points): 68 s on 16 vCPUs (Intel Xeon).", "Together these used 3.0 vCPU-hours."]}}